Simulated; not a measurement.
{"formula": "BaZn2Ge2", "space_group": "I4/mmm", "property": "plasma frequency and Fermi velocity", "method": {"name": "r²SCAN", "program": "The DFT code and BoltzTraP2 26.3.1", "known_error": "In our tests on 28 metals, its plasma frequencies missed the measured ones by 13% in the median and were mostly too high, most of all in the magnets Fe and FeSn, at 1.7 and 2.6 times the measured."}, "notes": ["BoltzTraP2 interpolated the bands from 3053 irreducible k-points. The sums over the Fermi surface are at 300 K, without spin–orbit coupling. The plasma frequency is Drude's, unscreened. All electrons are taken to have one mean free path λ, which isn't calculated. Correlations that make electrons heavier are left out."], "caution": "The crystal's structure or ground state is in some doubt; see the notes after the results.", "values": {"plasma_frequency_eV": 3.35, "rms_fermi_velocity_1e5_m_per_s": 7.93, "resistivity_times_mean_free_path_1e-16_ohm_m2": 36.3, "lowest_plasma_frequency_eV": 2.67, "highest_plasma_frequency_eV": 3.64, "resistivity_times_mean_free_path_along_best_axis_1e-16_ohm_m2": 32.0, "resistivity_times_mean_free_path_along_worst_axis_1e-16_ohm_m2": 49.6}, "structure": {"cell": {"a": 4.547, "c": 10.449}, "sites": [["Ba", "2a", 0, 0, 0], ["Zn", "4d", 0, 0.5, 0.25], ["Ge", "4e", 0, 0, 0.3763]], "relaxed_in": "r²SCAN", "starting_structure": "a calculated one from the Materials Project"}, "ground_state": {"method": "r²SCAN", "program": "dft", "energy_above_hull_meV_per_atom": 0, "magnetic_order": "none"}, "notes_on_the_results": {"notes": ["The plasma frequency is 3.64 eV in the ab plane and 2.67 along c, with a root mean square of 3.35. On their own k-mesh, these sums have 0.15 states per eV and atom at the Fermi level.", "The resistivity times λ is 32.0 × 10⁻¹⁶ Ω m² in the ab plane and 49.6 along c, with a harmonic mean of 36.3.", "The remaining notes are on the crystal's structure and ground state.", "Learned potentials relaxed some other structures of this formula and put them higher, and DFT didn't calculate them, so one may still be lower."]}, "run_times": {"this_property": ["r²SCAN single point with band energies, 6 runs (5 atoms, 400 k-points): from 12 s (bands at 84 k-points) to 22 s (bands at 320 k-points) on 4 vCPUs (AMD EPYC), summing to 1.9 min.", "r²SCAN single point with band energies, 3 runs (5 atoms, 400 k-points): from 12 s (bands at 452 k-points) to 31 s (bands at 3,053 k-points) on 16 vCPUs (AMD EPYC), summing to 57 s.", "BoltzTraP2, band interpolation and Boltzmann transport, 5 runs (5 atoms): from 5 s (3 bands, 84 irreducible k-points) to 89 s (4 bands, 3,053 irreducible k-points) on 4 vCPUs (AMD EPYC), summing to 2.2 min.", "Together these used 31 vCPU-minutes."]}}